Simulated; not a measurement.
{"formula": "Zr6Rh16Si7", "space_group": "Fm-3m", "property": "relaxed structure and formation energy", "method": {"name": "r²SCAN", "program": "dft", "known_error": "On alloys and other crystals with few anions or none in our tests, it missed measured formation enthalpies by 0.05 eV per atom and volumes by 1.5% on average. Its competing phases and elements may have used any of our builds. Put on one zero, their energies agreed within 0.13 meV per atom in nine of ten, but about one magnetic run in fifty ended in another state."}, "notes": ["A learned potential took the relaxation's first steps, and DFT finished it. No distortion of lower symmetry was looked for, except any that an order of spins or orbitals brings, so the crystal may be unstable against one.", "The hull is built from a list of measured and predicted phases of these elements, in the same method. Most of those were relaxed by a learned potential and then loosely by DFT, which in a few left the potential's cell as it was.", "In our tests the cohesive energies of 22 transition metals missed by 0.4 eV per atom on average, and a compound carries its elements' errors in proportion.", "The states at the Fermi level are averaged over about 0.1 eV.", "A label such as Rh1 counts that element's sites, in the structure's order.", "The formation energy is relative to ω-Zr (lower in r²SCAN than its usual form), fcc Rh and diamond Si.", "Our list of phases has no other structure of this formula, so none was compared."], "structure": {"cell": {"a": 11.968}, "sites": [["Zr", "24e", 0.2968, 0, 0], ["Rh", "32f", 0.1179, 0.1179, 0.1179], ["Rh", "32f", 0.3376, 0.3376, 0.3376], ["Si", "4a", 0, 0, 0], ["Si", "24d", 0, 0.25, 0.25]], "relaxed_in": "r²SCAN", "before_relaxation": {"source": "a guess, made by putting other elements into another crystal's structure, and relaxing or resizing it with learned potentials", "space_group": "Fm-3m", "cell": {"a": 11.962}, "sites": [["Zr", "24e", 0.2963, 0, 0], ["Rh", "32f", 0.1176, 0.1176, 0.1176], ["Rh", "32f", 0.3358, 0.3358, 0.3358], ["Si", "4a", 0, 0, 0], ["Si", "24d", 0, 0.25, 0.25]]}}, "values": {"formation_energy_eV_per_atom": -1.007, "energy_above_hull_meV_per_atom": 11, "cohesive_energy_eV_per_atom": 6.31, "band_gap_eV": 0.0, "states_at_fermi_level_per_eV_per_atom": 0.5, "unenhanced_sommerfeld_coefficient_mJ_per_K2_per_mol_of_atoms": 1.19, "density_g_per_cm3": 9.26, "volume_Å3_per_atom": 14.78, "magnetic_order": "none", "dimensions_of_bonding": 3, "is_polar": false, "nearest_neighbours_Å": {"Rh–Si": 2.44, "Zr–Rh": 2.79}, "neighbours": {"Zr": "8 Rh (4 at 2.79 and 4 at 2.93 Å), 4 Si at 3.04 Å and 4 Zr at 3.44 Å", "Rh1": "4 Si (1 at 2.44 and 3 at 2.64 Å), 6 Rh (3 at 2.74 and 3 at 2.82 Å) and 3 Zr at 2.93 Å", "Rh2": "3 Si at 2.44 Å, 6 Rh (3 at 2.74 and 3 at 2.96 Å) and 3 Zr at 2.79 Å [icosahedron]", "Si1": "8 Rh at 2.44 Å [cube]", "Si2": "8 Rh (4 at 2.44 and 4 at 2.64 Å) and 4 Zr at 3.04 Å [icosahedron]"}, "lowest_mixture_of_other_formulas": [{"formula": "Zr3Rh7Si4", "space_group": "C2/m", "share_of_atoms": 0.483, "formation_energy_eV_per_atom": -1.056, "structure_is_from": "Alexandria"}, {"formula": "Zr2Rh5Si", "space_group": "Pbam", "share_of_atoms": 0.276, "formation_energy_eV_per_atom": -0.973, "structure_is_by_analogy": true}, {"formula": "ZrRh4Si2", "space_group": "Pnma", "share_of_atoms": 0.241, "formation_energy_eV_per_atom": -0.997, "structure_is_by_analogy": true}], "energy_above_that_mixture_meV_per_atom": 11}, "notes_on_the_results": {"notes": ["The relaxed crystal is itself among the listed phases, one built by analogy with a form of Zr₆Fe₁₆Si₇.", "No lower state came from starting with parallel spins."]}, "run_times": {"relaxation_and_ground_state": ["The learned potential PET-MAD, first guess at the structure, which DFT may not use (29 atoms): 9 s on 4 vCPUs (AMD EPYC).", "r²SCAN single point, 2 runs (29 atoms): 23 s (5×5×5 k-mesh, light settings) and 28 s (3×3×3 k-mesh, spin-polarised) on 4 vCPUs (Intel Xeon).", "r²SCAN single point, 3 runs (29 atoms): from 6 s (6×6×6 k-mesh) to 14 s (5×5×5 k-mesh, spin-polarised, light settings) on 16 vCPUs, summing to 31 s.", "r²SCAN relaxation (29 atoms, 5×5×5 k-mesh, 6 steps): 15 s on 16 vCPUs (AMD EPYC).", "r²SCAN single point with band energies (29 atoms, 5×5×5 k-mesh, bands at 29 k-points): 19 s on 16 vCPUs (Intel Xeon).", "Together these used 21 vCPU-minutes."]}}